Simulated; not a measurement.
{"formula": "In4SnSe7", "space_group": "Pc", "property": "electric field gradients and quadrupole couplings", "method": {"name": "r²SCAN+rVV10", "program": "dft", "known_error": "In our tests on 74 crystals, 83 quadrupole couplings of various elements lay typically 10% from the measured ones, and within 25% four times in five, though small ones can be far off."}, "notes": ["The gradients are for atoms at rest. Vzz is the tensor's principal value of largest size. A coupling is the size of eQVzz/h, for the isotope's tabulated quadrupole moment Q (Stone, IAEA, INDC(NDS)-0833, 2021). A site's number counts its element's sites in the structure's order.", "Spin–orbit coupling is left out, which can move the gradients at and beside In and Sn. In our tests it moved some heavy elements' by next to nothing, and Bi's in Bi₂Se₃ by over half.", "The remaining notes are on the crystal's structure and ground state.", "The gap in r²SCAN+rVV10 is typically 20 to 30% too narrow, by our tests."], "structure": {"cell": {"a": 8.013, "b": 7.093, "c": 13.794, "beta": 108.32}, "sites": [["In", "2a", 0, 0.0679, 0], ["In", "2a", 0.2579, 0.4186, 0.5131], ["In", "2a", 0.3891, 0.2565, 0.2511], ["In", "2a", 0.5117, 0.0804, 0.0055], ["Sn", "2a", 0.8663, 0.3442, 0.2062], ["Se", "2a", 0.1003, 0.0585, 0.2008], ["Se", "2a", 0.2118, 0.2504, 0.9211], ["Se", "2a", 0.383, 0.3975, 0.7055], ["Se", "2a", 0.5107, 0.2695, 0.4518], ["Se", "2a", 0.63, 0.0584, 0.205], ["Se", "2a", 0.738, 0.2944, 0.9653], ["Se", "2a", 0.9533, 0.2703, 0.4289]], "relaxed_in": "r²SCAN+rVV10", "starting_structure": "a guess, made by putting other elements into another crystal's structure, and relaxing or resizing it with learned potentials"}, "values": {"sites": {"In1": {"Vzz_1e21_V_per_m2": -6.46, "asymmetry": 0.15, "Vzz_axis": "at 30° to its shortest bond (to Se)", "isotope": "115In", "quadrupole_coupling_size_MHz": 121, "highest_NQR_line_MHz": 20.1}, "In2": {"Vzz_1e21_V_per_m2": -9.55, "asymmetry": 0.56, "Vzz_axis": "at 18° to its shortest bond (to Se)", "isotope": "115In", "quadrupole_coupling_size_MHz": 178, "highest_NQR_line_MHz": 28.9}, "In3": {"Vzz_1e21_V_per_m2": -7.43, "asymmetry": 0.61, "Vzz_axis": "towards a neighbouring Se", "isotope": "115In", "quadrupole_coupling_size_MHz": 139, "highest_NQR_line_MHz": 22.4}, "In4": {"Vzz_1e21_V_per_m2": -4.75, "asymmetry": 0.46, "Vzz_axis": "at 17° to its shortest bond (to Se)", "isotope": "115In", "quadrupole_coupling_size_MHz": 88.6, "highest_NQR_line_MHz": 14.5}, "Sn": {"Vzz_1e21_V_per_m2": -12.7, "asymmetry": 0.5}, "Se1": {"Vzz_1e21_V_per_m2": -9.81, "asymmetry": 0.51}, "Se2": {"Vzz_1e21_V_per_m2": -10.8, "asymmetry": 0.24}, "Se3": {"Vzz_1e21_V_per_m2": -30.8, "asymmetry": 0.21}, "Se4": {"Vzz_1e21_V_per_m2": -12.8, "asymmetry": 0.28}, "Se5": {"Vzz_1e21_V_per_m2": -7.92, "asymmetry": 0.33}, "Se6": {"Vzz_1e21_V_per_m2": -17.9, "asymmetry": 0.45}, "Se7": {"Vzz_1e21_V_per_m2": -23.4, "asymmetry": 0.32}}}, "ground_state": {"method": "r²SCAN+rVV10", "program": "dft", "energy_above_hull_meV_per_atom": 22, "magnetic_order": "none"}, "notes_on_the_results": {"notes": ["By Löwdin's projections, In1's p orbital along the axis of Vzz holds 0.55 electrons, and the two across it 0.51 each on average; In2's p orbital along the axis of Vzz holds 0.56 electrons, and the two across it 0.51 each on average; In3's p orbital along the axis of Vzz holds 0.55 electrons, and the two across it 0.52 each on average. These counts move charge from anions to cations, so they compare only between sites with like neighbours, and to about 0.03 electron. In our tests an imbalance of under 0.2 electron followed the gradient poorly."]}, "run_times": {"this_property": ["r²SCAN+rVV10 single point with electric field gradients (24 atoms, 60 k-points): 43 s on 16 vCPUs (AMD EPYC).", "r²SCAN+rVV10 single point (24 atoms, 60 k-points): 61 s on 16 vCPUs (AMD EPYC).", "Together these used 28 vCPU-minutes."]}}